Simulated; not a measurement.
{"formula": "Ge(TeO3)2", "space_group": "P2_1/c", "property": "point defect", "of": {"defect": "interstitial H"}, "method": {"name": "HSE06 supercell at one k-point, with the atoms held where r²SCAN left them after a search in PBEsol, and corrected for its size", "program": "VASP 6.6.1, with our DFT code for the band gap and the permittivities, and pydefect 0.10.1 for the correction", "known_error": "This sort of defect wasn't checked systematically, but donors' levels deeper than 0.1 eV were 0.3 eV from measured ones on average, and anion vacancies' 0.5 eV."}, "notes": ["Charges from +1 to −1 were calculated, in a supercell of 72 atoms whose images lie 10.5 Å apart. There, at one mean-value k-point, away from Γ, VASP relaxed eleven defect structures with PBEsol, and then, with r²SCAN, the best at each charge that the defect held. A relaxation stops, often at its first step in the second functional, once it is predicted to gain under 4 meV more in the first or 8 meV in the second, and that gain is counted. One that runs out of steps may have up to 50 meV left. The size correction (after Kumagai and Oba) uses a static permittivity of 7.6 to 9.2 by axis.", "Only its likeliest places were calculated, so a lower one may have been missed. Only the nearest neighbours are listed, so longer bonds may be left out.", "The remaining notes are on the crystal's structure and ground state.", "The gap in r²SCAN is typically 20 to 30% too narrow, by our tests."], "caution": "Some of these results are doubtful; see the notes after them.", "structure": {"cell": {"a": 5.249, "b": 7.129, "c": 8.955, "beta": 124.51}, "sites": [["Ge", "2a", 0, 0, 0], ["Te", "4e", 0.3, 0.1565, 0.7804], ["O", "4e", 0.1867, 0.0877, 0.2383], ["O", "4e", 0.2742, 0.7076, 0.588], ["O", "4e", 0.2882, 0.1477, 0.9887]], "relaxed_in": "r²SCAN", "starting_structure": "a measured one from the Crystallography Open Database"}, "values": {"host_band_gap_eV": 5.38, "stable_charges": [1, 0, -1], "transition_levels": [{"charges": "+1/0", "above_valence_band_eV": 3.69, "below_conduction_band_eV": 1.69}, {"charges": "0/-1", "above_valence_band_eV": 4.01, "below_conduction_band_eV": 1.37}]}, "ground_state": {"method": "r²SCAN", "program": "our DFT code", "energy_above_hull_meV_per_atom": 0, "magnetic_order": "none"}, "notes_on_the_results": {"notes": ["VASP then ran HSE06 on three of the defect's structures and on the perfect cell, with the atoms held. Those are the states that were stable in r²SCAN or might become so, and the hybrid hasn't tested any other charge. The valence-band top is the perfect cell's highest level, moved by r²SCAN's step from its k-point to the true top, and the gap of 5.4 eV is HSE06's by our DFT code. These values leave out spin–orbit coupling, which narrows the ground state's gap by 0.09 eV.", "As the Fermi level rises through the gap, the defect's charge goes from +1 to 0, then −1. (+1/0) lies 3.69 eV above the valence-band top and 1.69 eV below the conduction-band bottom. (0/−1) lies 4.01 eV above the valence-band top and 1.37 eV below the conduction-band bottom.", "Counting from the valence-band top, the study from r²SCAN's energies, in the same gap, has (+1/0) at 3.61 eV; (0/−1) at 3.92 eV.", "At a charge of +1, it has 1 O at 0.99 Å. At a charge of 0, with one unpaired electron and 70% of the atoms' spin on one Te, it has 1 O at 0.97 Å. At a charge of −1, it has 1 Te at 1.69 Å.", "HSE06 often makes so wide a gap too narrow, by a few tenths of an eV or, in the widest, by over 2 eV, so levels may lie further from one edge or both than is given, and one just inside the true gap may be missed."]}, "run_times": {"this_property": ["Our DFT code, r²SCAN single point (18 atoms, 36 k-points): 9 s on 4 vCPUs (AMD EPYC).", "Our DFT code, HSE06 single point with band energies (18 atoms, 24 k-points, bands at 4 k-points): 73 s on 16 vCPUs (AMD EPYC).", "Our DFT code, r²SCAN single point with band energies (18 atoms, 64 k-points, bands at 4 k-points): 19 s on 4 vCPUs (AMD EPYC).", "Our DFT code, r²SCAN DFPT Γ-point phonons, permittivity and Born charges with their ground state (18 atoms, 36 k-points, further k-points of its own for the field's response): 38 s on 16 vCPUs (AMD EPYC).", "pydefect, finite-size charge corrections, 13 runs: 2 to 3 s each on 4 vCPUs, summing to 27 s.", "Its runs, timed or not, include those on the perfect crystal, and the semilocal search for the defect's structures."]}}